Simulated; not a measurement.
{"material": "amorphous Hf₅₆La₄₄ oxynitride with 24% N", "family": "amorphous high-κ oxides", "design": {"base": "Hf", "second": "La", "second_percent": 44, "third": null, "third_percent": 0, "fourth": null, "fourth_percent": 0, "nitrogen": 24}, "nominal_atomic_percent": {"Hf": 21.63, "La": 16.99, "N": 14.73, "O": 46.65}, "method": "One cell of this glass, which learned potentials quenched from the melt and DFT then relaxed. One cell's values scatter about the glass's. Springs kept the hot anions from pairing. So fast a quench leaves more disorder than a real glass has, and the composition may really crystallise or unmix. VASP then calculated the cells in r²SCAN+rVV10 at one k-point, without spin. A cell counts as relaxed if no force is over 0.15 eV/Å. A learned potential proposes how the ions follow a strain or a field, and directions in which it slides are pinned. That can leave one cell's modulus a fifth too high. The moduli are Voigt's averages, an upper bound. Neighbours are counted within 1.32 times the cation's usual distance to its three nearest anions, and their means are over the cations. The mean bond length averages each kind of bond's median. The formation energy is from the elements' crystals and molecules, whose runs had their own cutoff and k-meshes, with no correction. The electrons' responses are plain r²SCAN's. The spectrum is of independent electrons on a finer mesh, with the empty bands raised by HSE06's shift. Tauc's line is fitted where α is 30,000 to 200,000 per cm, and no gap is given where it ends well below the cells' lowest transitions. The index is at 633 nm, from ε∞ in a finite field, with that spectrum's dispersion.", "check_against_measurements": {"summary": "Against measurements on dense films and bulk glasses of oxides and oxynitrides, this method's mean error, and its root-mean-square error in a change, were: density 1% low and 5% (45 cases); Young's modulus 18% low and 21% (29 cases); index 1% high and 3% (34 cases); dielectric constant κ 3% low and 37% (76 cases); Tauc gap 13% low and 23% (31 cases, and 1 with no value). Over amorphous materials of all sorts, they were 1% high and 2% for 50 bond lengths, and 1% high and 13% for 53 coordination numbers. No formation energy or thermal conductivity was compared.", "properties": {"density": {"bar": "met", "least_change_taken_as_resolved": "12%"}, "Young's modulus": {"bar": "missed, with an error in a change of 21% (23% among films), against a bar of 11% and 64% for predicting no change", "least_change_taken_as_resolved": "26%"}, "refractive index": {"bar": "missed, with an error in a change of 4.1% among films, against a bar of 3.5% and 19% for predicting no change", "least_change_taken_as_resolved": "7%"}, "dielectric constant κ": {"bar": "missed, with an error in a change of 37% (45% among films), against a bar of 15% and 90% for predicting no change", "least_change_taken_as_resolved": "57%"}, "Tauc gap": {"bar": "missed, with an error in a change of 23%, against a bar of 9% and 39% for predicting no change", "least_change_taken_as_resolved": "26%"}, "mean bond length": {"bar": "missed, with an error in a change of 2.7% among films, against a bar of 2% and 22% for predicting no change", "least_change_taken_as_resolved": "4%"}, "mean coordination number": {"bar": "missed, with an error in a change of 13% (15% among films), against a bar of 10% and 69% for predicting no change", "least_change_taken_as_resolved": "17%"}}}, "known_limit": "In the comparison with measurements, five of nine films with much La or Zr had a calculated κ of 1.6 to 1.8 times the measured one, though two of LaLuO₃ had a third too little. So a rise in κ that comes from adding either may not be real.", "atoms_in_the_cell": {"Hf": 22, "La": 17, "N": 15, "O": 47}, "density_g_per_cm3": 7.789, "youngs_modulus_gpa": 84.621, "mean_coordination": 5.846, "mean_bond_length_angstrom": 2.256, "formation_energy_ev_per_atom": -3.203, "static_dielectric_constant": 22.028, "refractive_index": 2.204, "tauc_gap_ev": 3.796, "bulk_modulus_gpa": 92.52, "shear_modulus_gpa": 31.398, "electronic_dielectric_constant": 4.638, "hse06_gap_between_levels_at_gamma_ev": 3.899, "failures": [], "structure_from_the_learned_potential": {"cubic_cell_side_angstrom": 11.583, "positions_angstrom": {"Hf": [[6.401, 10.878, 9.097], [9.938, 6.736, 0.817], [4.967, 8.207, 10.211], [1.617, 7.166, 10.577], [3.681, 7.26, 1.839], [11.177, 7.058, 8.096], [5.263, 2.372, 8.794], [5.597, 5.537, 7.254], [7.05, 1.269, 0.078], [7.901, 6.934, 9.763], [2.061, 10.34, 9.639], [11.031, 4.5, 10.333], [2.813, 2.139, 10.664], [4.991, 8.52, 4.737], [0.883, 2.282, 4.747], [2.394, 10.328, 3.68], [9.713, 4.577, 5.934], [0.1, 10.792, 7.238], [6.704, 7.359, 1.31], [6.862, 3.255, 5.251], [0.562, 8.974, 1.373], [7.683, 6.075, 4.073]], "La": [[3.464, 0.766, 6.659], [9.003, 3.462, 1.979], [2.803, 7.815, 7.208], [1.737, 4.07, 7.752], [1.38, 4.218, 1.508], [4.064, 10.666, 0.651], [3.909, 1.75, 2.745], [8.168, 3.75, 8.841], [9.624, 9.742, 10.407], [10.55, 0.022, 2.861], [7.828, 8.382, 6.861], [8.723, 0.648, 6.345], [5.212, 4.437, 0.04], [6.889, 10.941, 3.495], [3.766, 4.75, 4.692], [11.253, 1.102, 10.882], [11.114, 7.979, 4.681]], "N": [[11.296, 7.779, 11.339], [5.01, 8.464, 0.69], [4.295, 10.089, 9.692], [3.219, 2.36, 8.659], [0.419, 9.853, 3.425], [2.034, 0.352, 10.836], [9.146, 6.659, 5.33], [11.324, 11.069, 9.171], [0.995, 3.188, 10.877], [8.537, 3.051, 6.646], [2.439, 6.193, 0.683], [6.178, 5.398, 5.294], [0.711, 5.785, 9.32], [8.431, 4.145, 4.128], [7.343, 6.121, 8.075]], "O": [[9.035, 10.904, 4.361], [5.16, 7.604, 6.654], [6.289, 6.546, 10.947], [5.182, 3.103, 4.01], [4.936, 1.794, 10.815], [5.858, 0.588, 1.588], [7.03, 1.229, 4.887], [11.339, 0.802, 6.013], [5.338, 5.933, 1.826], [2.02, 9.139, 11.284], [1.098, 8.441, 8.807], [5.47, 0.555, 7.784], [9.449, 7.982, 8.853], [10.978, 10.512, 0.741], [2.499, 8.857, 2.17], [10.052, 2.853, 9.836], [8.398, 8.039, 0.219], [3.156, 9.286, 5.354], [8.019, 10.606, 7.948], [2.202, 3.34, 3.48], [3.783, 6.987, 3.867], [8.243, 6.017, 1.992], [10.742, 4.807, 0.832], [8.871, 1.184, 1.069], [4.63, 10.126, 3.403], [3.362, 3.1, 0.91], [10.174, 5.197, 7.859], [11.242, 2.259, 3.082], [2.278, 0.607, 4.595], [9.181, 5.586, 10.569], [5.647, 4.298, 9.321], [7.153, 3.269, 0.524], [11.551, 3.841, 5.642], [6.639, 7.921, 3.308], [2.564, 11.578, 2.073], [3.463, 5.451, 6.992], [10.984, 7.485, 2.365], [0.712, 6.828, 6.449], [6.489, 9.678, 5.441], [10.696, 9.16, 6.693], [5.644, 3.363, 6.953], [7.158, 1.578, 9.529], [6.723, 8.708, 9.253], [7.288, 10.926, 10.897], [3.483, 7.127, 9.51], [2.461, 2.812, 6.006], [2.065, 10.676, 7.542]]}}, "structure_relaxed_by_dft": {"cubic_cell_side_angstrom": 11.562, "positions_angstrom": {"Hf": [[6.416, 10.887, 9.081], [9.927, 6.716, 0.805], [4.984, 8.208, 10.179], [1.633, 7.171, 10.557], [3.681, 7.265, 1.855], [11.183, 7.07, 8.072], [5.249, 2.345, 8.746], [5.601, 5.514, 7.261], [6.998, 1.257, 0.108], [7.894, 6.924, 9.743], [2.046, 10.352, 9.597], [10.979, 4.498, 10.241], [2.802, 2.136, 10.602], [5.025, 8.542, 4.74], [0.875, 2.313, 4.721], [2.409, 10.307, 3.688], [9.686, 4.555, 6.0], [0.084, 10.782, 7.203], [6.701, 7.334, 1.314], [6.849, 3.226, 5.236], [0.564, 8.952, 1.365], [7.695, 6.043, 4.085]], "La": [[3.456, 0.763, 6.604], [9.001, 3.448, 1.958], [2.827, 7.814, 7.178], [1.716, 4.085, 7.739], [1.356, 4.201, 1.47], [4.012, 10.631, 0.656], [3.867, 1.765, 2.733], [8.125, 3.694, 8.881], [9.587, 9.724, 10.389], [10.569, 0.03, 2.9], [7.857, 8.386, 6.853], [8.67, 0.596, 6.312], [5.198, 4.429, 0.023], [6.91, 10.928, 3.413], [3.756, 4.77, 4.689], [11.239, 1.095, 10.901], [11.083, 7.96, 4.668]], "N": [[11.254, 7.81, 11.3], [5.003, 8.443, 0.682], [4.304, 10.091, 9.661], [3.212, 2.298, 8.59], [0.44, 9.802, 3.431], [2.024, 0.356, 10.841], [9.132, 6.632, 5.392], [11.339, 11.067, 9.154], [1.0, 3.197, 10.72], [8.505, 3.01, 6.663], [2.391, 6.235, 0.719], [6.161, 5.365, 5.274], [0.74, 5.812, 9.308], [8.433, 4.117, 4.131], [7.386, 6.058, 8.058]], "O": [[9.043, 10.803, 4.33], [5.199, 7.599, 6.653], [6.277, 6.538, 10.925], [5.106, 3.021, 4.108], [4.928, 1.809, 10.78], [5.771, 0.62, 1.586], [7.061, 1.218, 4.8], [11.276, 0.798, 5.957], [5.319, 5.91, 1.844], [1.994, 9.156, 11.245], [1.089, 8.433, 8.763], [5.49, 0.542, 7.705], [9.457, 7.95, 8.841], [10.942, 10.498, 0.773], [2.525, 8.891, 2.14], [9.934, 2.81, 9.992], [8.382, 8.026, 0.225], [3.2, 9.331, 5.38], [8.08, 10.591, 7.99], [2.178, 3.387, 3.465], [3.766, 7.021, 3.888], [8.241, 6.009, 2.0], [10.739, 4.793, 0.772], [8.73, 1.127, 1.252], [4.634, 10.13, 3.393], [3.334, 3.112, 0.864], [10.245, 5.062, 7.956], [11.237, 2.304, 3.008], [2.209, 0.62, 4.566], [9.15, 5.578, 10.559], [5.598, 4.291, 9.293], [7.164, 3.273, 0.445], [11.502, 3.837, 5.645], [6.622, 7.908, 3.31], [2.518, 0.015, 2.09], [3.472, 5.452, 6.983], [10.991, 7.429, 2.361], [0.739, 6.807, 6.424], [6.521, 9.7, 5.428], [10.661, 9.134, 6.696], [5.665, 3.36, 6.956], [7.106, 1.504, 9.503], [6.748, 8.698, 9.232], [7.286, 10.903, 10.911], [3.487, 7.138, 9.485], [2.428, 2.821, 5.98], [2.044, 10.664, 7.496]]}}, "run_times": ["melt and quench on the learned potential PET-MAD-S 1.6 (with VASP's single points, to correct its pressure), 6 runs (101 atoms): 7,033 to 10,905 s each on 4 vCPUs (AMD EPYC).", "r²SCAN+rVV10 relaxation in VASP, 6 runs (101 atoms): 671 to 7,266 s each on 16 vCPUs (AMD EPYC, Intel Xeon).", "r²SCAN response to a field in VASP, 4 runs (101 atoms): 1,597 to 3,235 s each on 16 vCPUs (AMD EPYC, Intel Xeon).", "r²SCAN+rVV10 force constants in VASP, 4 runs (101 atoms): 789 to 1,309 s each on 16 vCPUs (AMD EPYC, Intel Xeon).", "r²SCAN+rVV10 elastic constants in VASP, 6 runs (101 atoms): 1,544 to 8,328 s each on 16 vCPUs (AMD EPYC, Intel Xeon).", "HSE06 levels in VASP, 4 runs (101 atoms): 378 to 505 s each on 16 vCPUs (AMD EPYC, Intel Xeon).", "r²SCAN optical spectrum in VASP, 4 runs (101 atoms): 919 to 1,739 s each on 16 vCPUs (AMD EPYC, Intel Xeon)."]}